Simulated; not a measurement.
{"formula": "Cs2NaAsBr6", "space_group": "Fm-3m", "property": "Bader charges", "method": {"name": "r²SCAN+rVV10, with Bader's analysis of the density", "program": "our DFT code", "known_error": "In our tests on over 100 crystals, our DFT code's and VASP's mean charges of an element differed by 0.01 e in the median, and by about 0.3 e at most, in perchlorates, where our DFT code's match a calculation with all the electrons."}, "notes": ["A Bader charge is not an oxidation state: in a salt it's usually smaller, and in an alloy it also counts how the atoms share the space.", "Our own script averages the atoms' charges, and gives any maximum of the density on a bond between two like atoms of a non-metal or metalloid to those atoms.", "The remaining notes are on the crystal's structure and ground state.", "The gap of a halide in r²SCAN+rVV10 is typically 25 to 35% too narrow, by our tests."], "values": {"mean_charges_e": {"Cs": 0.86, "Na": 0.87, "As": 1.1, "Br": -0.62}, "mean_basin_volumes_Å3": {"Cs": 39.0, "Na": 9.0, "As": 15.4, "Br": 38.2}}, "structure": {"cell": {"a": 10.988}, "sites": [["Cs", "8c", 0.25, 0.25, 0.25], ["Na", "4a", 0, 0, 0], ["As", "4b", 0.5, 0.5, 0.5], ["Br", "24e", 0.2597, 0, 0]], "relaxed_in": "r²SCAN+rVV10", "starting_structure": "a calculated one from the Materials Project"}, "ground_state": {"method": "r²SCAN+rVV10", "program": "our DFT code", "energy_above_hull_meV_per_atom": 25, "magnetic_order": "none"}, "run_times": {"this_property": ["Our DFT code, r²SCAN+rVV10 single point with Bader charges (10 atoms, 5×5×5 k-mesh): 21 s on 4 vCPUs (Intel Xeon)."]}}